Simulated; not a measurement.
{"formula": "Pd4PtAg5", "space_group": "P-1", "property": "orbital make-up of the electronic states", "method": {"name": "r²SCAN, with Löwdin's projections of the states", "program": "our DFT code", "known_error": "In our tests on 61 crystals, our DFT code and VASP agreed within 0.05 eV on a centre and 1 point on a share nine times in ten, but another choice of orbitals often changes a share by 10 to 60% of itself, and typically moves a centre by 0.1 eV, or by 0.3 for an early metal's d and 0.7 for a metal's p."}, "notes": ["Our DFT code projects the states on free atoms' orbitals, made orthogonal by Löwdin's method, and our own script averages over energy, so counts and shares are approximate.", "A shell's centre is the mean energy of the middle 80% of its filled states, over all its element's atoms, and its marks are the means around their 10% and 90% points. Its count includes its share of the bonds, so a formally empty shell has one too.", "Energies are from the Fermi level, and states are counted down to −12 eV. A shell may have gaps between its marks, so its centre is a mean and needn't be a level. Weight in a distant band can pull a mark far out, and the centre too.", "Densities of states are of both spins, and are converged to about 5%, except beside narrow peaks and in dips. Those at the Fermi level are averaged over about 0.1 eV, so beside a steep edge they take in its tail.", "The rest of the states lies in shells that aren't named, such as most elements' outer s, or in no orbital, as between the atoms. Most metals' empty p shells aren't projected on, so their neighbours' counts and shares take in part of that weight.", "These states are calculated without spin–orbit coupling, which would split Pt 5d."], "values": {"filled_shells": {"Pd 4d": {"electrons_per_atom": 9.5, "centre_eV": -2.06, "lower_mark_eV": -4.5, "upper_mark_eV": -0.6}, "Pt 5d": {"electrons_per_atom": 9.1, "centre_eV": -2.45, "lower_mark_eV": -4.9, "upper_mark_eV": -0.6}, "Ag 4d": {"electrons_per_atom": 9.8, "centre_eV": -4.34, "lower_mark_eV": -5.6, "upper_mark_eV": -2.3}}, "states_at_the_fermi_level_per_eV_per_atom": 0.5, "mean_states_per_eV_per_atom_in_ranges_from_the_fermi_level": {"−1.5 to 0 eV": 1.43, "−0.3 to 0 eV": 0.6, "0 to 0.3 eV": 0.35, "0 to 1.5 eV": 0.28}, "shares_at_the_fermi_level_percent": {"Pd 4d": 55, "Pt 5d": 18, "Ag 4d": 6, "the rest": 21}, "states_at_the_fermi_level_per_eV_per_atom_of_its_element": {"Pd 4d": 0.69, "Pt 5d": 0.89, "Ag 4d": 0.06}}, "structure": {"cell": {"a": 4.872, "b": 5.671, "c": 6.336, "alpha": 77.04, "beta": 74.98, "gamma": 73.77}, "sites": [["Pd", "2i", 0.1995, 0.2955, 0.5991], ["Pd", "2i", 0.4055, 0.0961, 0.1945], ["Pt", "1a", 0, 0, 0], ["Ag", "1c", 0, 0.5, 0], ["Ag", "2i", 0.1999, 0.801, 0.6022], ["Ag", "2i", 0.3947, 0.6005, 0.2041]], "relaxed_in": "r²SCAN", "starting_structure": "a calculated one from the Alexandria database"}, "ground_state": {"method": "r²SCAN", "program": "our DFT code", "energy_above_hull_meV_per_atom": 18, "magnetic_order": "none"}, "notes_on_the_results": {"notes": ["Within 1.5 eV of the Fermi level the density of states, per eV and atom and averaged over about 0.1 eV, is highest (1.96) at −1.05 eV. Within 1.5 eV of the Fermi level it is lowest (0.24) at +1.15 eV."]}, "run_times": {"this_property": ["Our DFT code, r²SCAN single point with density of states (10 atoms, 336 k-points, 1,848-point k-mesh for the density of states): 76 s on 16 vCPUs (AMD EPYC)."]}}